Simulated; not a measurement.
{"series": "Core levels of the products of the adsorption of oxidants on β-Si₃N₄(10-10) with 4.5 NH₂ and 4.5 NH per nm²", "what_changes": "the oxidant", "about": "These values are gathered from the members' own records, and the series may have further members that aren't given here. A pair of members is compared in the methods that have both. The methods disagree on it if two put it in opposite orders, each by more than any stated margin, and it's otherwise too close to tell if one is within that margin. Signs are counted likewise. A percentage is null where the mean size is within the margin. Agreement between methods doesn't show that they're right.", "quantities": [{"quantity": "O 1s binding energy from the clean face's vacuum level, in eV", "methods_and_checks": ["Plane-wave PAW DFT in VASP 6.6.1, as the difference of total energies with and without a core hole, corrected on a surface for the hole's periodic images. Each functional takes the same structure, which r²SCAN+rVV10 in our DFT code relaxed, mostly from a learned potential's proposal. Each element's binding energies are tied to one measured line, so the functionals' agreement on their size shows little, and it's their changes between members that test them. The runs have a frozen core, and on our test molecules r²SCAN's 2p shifts of Al, Si, P and S were on average 6 to 7% larger than all-electron PySCF's, by up to 0.6 eV, and some metals' were off by as large a share or more. A small shift whose initial- and final-state parts nearly cancel can be off by a larger one. A member with unlike atoms of an element gives the sort that its note names. Unless the quantity names an element, that atom can be of another element from one member to the next, as the one that binds comes first. Outside metals each face has its own zero, its vacuum level, so a change of binding energy between faces includes that of their potentials, and spectra wouldn't show it as it stands. Members can differ in their site and coverage, and their own records have the known errors."], "members": [{"member": "O2", "note": "1s of O, bonded to Si of the surface; its own record has a doubt; its sort is unchecked against measurements. Its energy was slow to settle, probably as electrons drifted into a level that the hole pulls down, so every functional's value may include some or all of that transfer. Its values, but for PBEsol's, are from a second start, which stops sooner, with less transfer of electrons, and where a transfer is real the first may be the better.", "r²SCAN": 533.6, "HSE06": 533.49, "PBEsol": 533.77}, {"member": "O3", "note": "1s of O in O2, bonded to O, and to Si of the surface; its own record has a doubt; its sort is unchecked against measurements. Its energy was slow to settle, probably as electrons drifted into a level that the hole pulls down, so every functional's value may include some or all of that transfer.", "r²SCAN": 536.86, "HSE06": 536.82, "PBEsol": 536.99}], "agreement": {"margin": 0.1, "all methods": {"on_each_member's_sign": {"agree": 2, "disagree": 0}, "on_each_pair's_order": {"agree": 1, "disagree": 0}}, "HSE06 against r²SCAN": {"on_each_member's_sign": {"agree": 2, "disagree": 0}, "on_each_pair's_order": {"agree": 1, "disagree": 0}, "mean_difference": -0.075, "mean_absolute_difference_as_percent_of_the_mean_size": 0.0, "mean_absolute_difference_in_changes_between_members_as_percent_of_their_mean_size": 2.1}, "PBEsol against r²SCAN": {"on_each_member's_sign": {"agree": 2, "disagree": 0}, "on_each_pair's_order": {"agree": 1, "disagree": 0}, "mean_difference": 0.15, "mean_absolute_difference_as_percent_of_the_mean_size": 0.0, "mean_absolute_difference_in_changes_between_members_as_percent_of_their_mean_size": 1.2}}}, {"quantity": "shift from the substrate's own line, of a surface atom that the species has changed, in eV", "methods_and_checks": ["Plane-wave PAW DFT in VASP 6.6.1, as the difference of total energies with and without a core hole, corrected on a surface for the hole's periodic images. Each functional takes the same structure, which r²SCAN+rVV10 in our DFT code relaxed, mostly from a learned potential's proposal. Each element's binding energies are tied to one measured line, so the functionals' agreement on their size shows little, and it's their changes between members that test them. The runs have a frozen core, and on our test molecules r²SCAN's 2p shifts of Al, Si, P and S were on average 6 to 7% larger than all-electron PySCF's, by up to 0.6 eV, and some metals' were off by as large a share or more. A small shift whose initial- and final-state parts nearly cancel can be off by a larger one. A member with unlike atoms of an element gives the sort that its note names. Unless the quantity names an element, that atom can be of another element from one member to the next, as the one that binds comes first. Outside metals each face has its own zero, its vacuum level, so a change of binding energy between faces includes that of their potentials, and spectra wouldn't show it as it stands. Members can differ in their site and coverage, and their own records have the known errors."], "members": [{"member": "O2", "note": "2p3/2 of surface Si bonded to 3 N, and to O of the species; its sort is unchecked against measurements", "r²SCAN": -0.31, "HSE06": -0.33, "PBEsol": -0.29}, {"member": "O3", "note": "2p3/2 of surface Si bonded to 3 N, and to O of the species; its sort is unchecked against measurements", "r²SCAN": 0.28, "HSE06": 0.29, "PBEsol": 0.26}], "agreement": {"margin": 0.1, "all methods": {"on_each_member's_sign": {"agree": 2, "disagree": 0}, "on_each_pair's_order": {"agree": 1, "disagree": 0}}, "HSE06 against r²SCAN": {"on_each_member's_sign": {"agree": 2, "disagree": 0}, "on_each_pair's_order": {"agree": 1, "disagree": 0}, "mean_difference": -0.005, "mean_absolute_difference_as_percent_of_the_mean_size": 5.1, "mean_absolute_difference_in_changes_between_members_as_percent_of_their_mean_size": 5.1}, "PBEsol against r²SCAN": {"on_each_member's_sign": {"agree": 2, "disagree": 0}, "on_each_pair's_order": {"agree": 1, "disagree": 0}, "mean_difference": 0.0, "mean_absolute_difference_as_percent_of_the_mean_size": 6.8, "mean_absolute_difference_in_changes_between_members_as_percent_of_their_mean_size": 6.8}}}]}